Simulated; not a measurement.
{"formula": "K4AgNp3O12", "space_group": "Im-3m", "property": "band gap", "method": {"name": "HSE06, without phonons or spin–orbit coupling", "program": "dft", "known_error": "We have no test on such magnets, and in our tests on four magnetic dioxides of actinides HSE06 missed the measured gap by 0.3 eV on average."}, "notes": ["Whether the gap is direct is left open, since the calculated cell is nearly 4 copies of a smaller one, whose bands it folds together.", "HSE06 with spin–orbit coupling isn't set up here for magnets.", "Spin–orbit coupling, which is left out, splits a partly filled f shell, and may change this gap markedly.", "The remaining notes are on the crystal's structure and ground state.", "A partly filled 5f shell has several states in r²SCAN, and a calculation can end in one that is up to 0.1 eV per atom above the lowest, with another gap and another ranking of the magnetic orders.", "The ground state's moments on neptunium are the spins alone, without the orbital moments that spin–orbit coupling brings. The real moments on neptunium, and their order, may be quite different, or they may vanish.", "r²SCAN puts the filled 5f levels of neptunium too high and the empty ones too low, so the real gap may be much wider than r²SCAN's, as it was by 1.5 to 2 eV in our tests of three dioxides.", "The ground state's two gaps alone don't show whether spin–orbit coupling has inverted the bands.", "r²SCAN can choose the wrong magnetic order, or give one to a crystal that really has none."], "caution": "The crystal's structure or ground state is in some doubt; see the notes after the results.", "values": {"band_gap_eV": 2.35, "gap_type": null, "least_direct_gap_eV": null, "band_gap_with_spin_orbit_eV": null}, "structure": {"cell": {"a": 8.574}, "sites": [["K", "8c", 0.25, 0.25, 0.25], ["Ag", "2a", 0, 0, 0], ["Np", "6b", 0, 0.5, 0.5], ["O", "12d", 0.25, 0, 0.5], ["O", "12e", 0.2814, 0, 0]], "relaxed_in": "r²SCAN", "starting_structure": "a calculated one from the Alexandria database"}, "ground_state": {"method": "r²SCAN", "program": "dft", "energy_above_hull_meV_per_atom": 5, "band_gap_eV": 0.53, "band_gap_with_spin_orbit_eV": 0.35, "magnetic_order": "antiferromagnetic"}, "notes_on_the_results": {"notes": ["The remaining notes are on the crystal's structure and ground state.", "A distortion to a lower symmetry shifts atoms by up to 0.06 Å, which is averaged out in the structure that is given."]}, "run_times": {"this_property": ["HSE06 single point with band energies, 2 runs (20 atoms, 3×3×3 k-mesh, spin-polarised): 3.8 min (bands at 5 k-points) and 4.5 min (bands at 4 k-points) on 16 vCPUs.", "PBEsol+U single point, 2 runs (20 atoms, 2×2×2 k-mesh, spin-polarised): 24 to 25 s each on 4 vCPUs (Intel Xeon).", "PBEsol+U search for the lowest filling of the orbitals (20 atoms, 2×2×2 k-mesh, spin-polarised, light settings): 1.8 min on 4 vCPUs (Intel Xeon).", "Together these used 2.4 vCPU-hours."]}}